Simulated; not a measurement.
{"formula": "CoSi64", "space_group": "P-43m", "property": "orbital make-up of the electronic states", "method": {"name": "r²SCAN, with Löwdin's projections of the states", "program": "our DFT code", "known_error": "In our tests on 61 crystals, our DFT code and VASP agreed within 0.05 eV on a centre and 1 point on a share nine times in ten, but another choice of orbitals often changes a share by 10 to 60% of itself, and typically moves a centre by 0.1 eV, or by 0.3 for an early metal's d and 0.7 for a metal's p."}, "notes": ["Our DFT code projects the states on free atoms' orbitals, made orthogonal by Löwdin's method, and our own script averages over energy, so counts and shares are approximate.", "A shell's centre is the mean energy of the middle 80% of its filled states, over all its element's atoms, and its marks are the means around their 10% and 90% points. Its count includes its share of the bonds, so a formally empty shell has one too.", "Energies are from the Fermi level, and states are counted down to −12 eV, or −17 for Si 3p. A shell may have gaps between its marks, so its centre is a mean and needn't be a level. Weight in a distant band can pull a mark far out, and the centre too.", "Densities of states are of both spins, and are converged to about 5%, except beside narrow peaks and in dips. Those at the Fermi level are averaged over about 0.1 eV, so beside a steep edge they take in its tail.", "The rest of the states lies in shells that aren't named, such as most elements' outer s, or in no orbital, as between the atoms. Most metals' empty p shells aren't projected on, so their neighbours' counts and shares take in part of that weight.", "The remaining notes are on the crystal's structure and ground state.", "r²SCAN puts the magnetic metals Cr, Fe and Co too low in energy beside many of their compounds, so one that has been made can seem unstable, most of all where that element is among its competing phases.", "r²SCAN can give a metal moments that are too large, or that the real one lacks, and can choose the wrong order."], "caution": "The crystal's structure or ground state is in some doubt; see the notes after the results.", "values": {"filled_shells": {"Co 3d": {"electrons_per_atom": 8.1, "centre_eV": -2.15, "lower_mark_eV": -4.5, "upper_mark_eV": -0.6}, "Si 3p": {"electrons_per_atom": 2.8, "centre_eV": -4.34, "lower_mark_eV": -9.2, "upper_mark_eV": -1.9}}, "states_at_the_fermi_level_per_eV_per_atom": 0.04, "mean_states_per_eV_per_atom_in_ranges_from_the_fermi_level": {"−1.5 to 0 eV": 0.13, "−0.3 to 0 eV": 0.05, "0 to 0.3 eV": 0.054, "0 to 1.5 eV": 0.24}, "shares_at_the_fermi_level_percent": {"Co 3d": 50, "Si 3p": 37, "the rest": 14}, "states_at_the_fermi_level_per_eV_per_atom_of_its_element": {"Co 3d": 1.28, "Si 3p": 0.015}}, "structure": {"cell": {"a": 10.887}, "sites": [["Co", "1a", 0, 0, 0], ["Si", "4e", 0.1271, 0.1271, 0.1271], ["Si", "4e", 0.2514, 0.2514, 0.2514], ["Si", "4e", 0.6249, 0.6249, 0.6249], ["Si", "4e", 0.7498, 0.7498, 0.7498], ["Si", "6f", 0.2493, 0, 0], ["Si", "6g", 0.2501, 0.5, 0.5], ["Si", "12h", 0.2495, 0.5, 0], ["Si", "12i", 0.1251, 0.1251, 0.6258], ["Si", "12i", 0.3753, 0.3753, 0.1246]], "relaxed_in": "r²SCAN", "starting_structure": "a calculated one from the Open Quantum Materials Database"}, "ground_state": {"method": "r²SCAN", "program": "our DFT code", "energy_above_hull_meV_per_atom": 43, "magnetic_order": "ferromagnetic", "kind_of_order_is_decided_in_this_method": false}, "notes_on_the_results": {"notes": ["Within 1.5 eV of the Fermi level the density of states, per eV and atom and averaged over about 0.1 eV, is highest (0.50) at the upper end of that range. Unaveraged, it is under 0.002, as in a gap or a very light band, from about −0.56 to −0.21 eV.", "The remaining notes are on the crystal's structure and ground state.", "The magnetic order is undecided, since the lowest states are too close to rank with confidence.", "A distortion to a lower symmetry shifts atoms by up to 0.01 Å, which is averaged out in the structure that is given."]}, "run_times": {"this_property": ["Our DFT code, r²SCAN single point with density of states (130 atoms, 36 k-points, 150-point k-mesh for the density of states, spin-polarised): 65 min on 16 vCPUs (AMD EPYC)."]}}